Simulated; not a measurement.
{"formula": "In2SeS2", "space_group": "I4_1md", "property": "orbital make-up of the electronic states", "method": {"name": "r²SCAN+rVV10, with Löwdin's projections of the states", "program": "our DFT code", "known_error": "In our tests on 61 crystals, our DFT code and VASP agreed within 0.05 eV on a centre and 1 point on a share nine times in ten, but another choice of orbitals often changes a share by 10 to 60% of itself, and typically moves a centre by 0.1 eV, or by 0.3 for an early metal's d and 0.7 for a metal's p."}, "notes": ["Our DFT code projects the states on free atoms' orbitals, made orthogonal by Löwdin's method, and our own script averages over energy, so counts and shares are approximate.", "A shell's centre is the mean energy of the middle 80% of its filled states, over all its element's atoms, and its marks are the means around their 10% and 90% points. Its count includes its share of the bonds, so a formally empty shell has one too.", "Energies are from the valence-band top, and states are counted down to −17 eV. A shell may have gaps between its marks, so its centre is a mean and needn't be a level. Weight in a distant band can pull a mark far out, and the centre too.", "The shares of the highest filled and the lowest empty state are means over any states that are degenerate with them. Those within 0.3 eV can differ, since a flatter band nearby can outweigh that state.", "The rest of the states lies in shells that aren't named, such as most elements' outer s, or in no orbital, as between the atoms.", "These states are calculated without spin–orbit coupling, which would split In 5p and Se 4p.", "The remaining notes are on the crystal's structure and ground state.", "The gap in r²SCAN+rVV10 is typically 20 to 30% too narrow, by our tests."], "structure": {"cell": {"a": 7.323, "c": 11.256}, "sites": [["In", "8b", 0, 0.2339, 0], ["Se", "4a", 0, 0, 0.6068], ["S", "8b", 0, 0.2498, 0.2192]], "relaxed_in": "r²SCAN+rVV10", "starting_structure": "a calculated one, made by putting other elements into a structure from the Materials Project or the Crystallography Open Database and relaxing it with the learned potential PET-OMat"}, "values": {"filled_shells": {"In 5s": {"electrons_per_atom": 1.0, "centre_eV": -5.66, "lower_mark_eV": -12.4, "upper_mark_eV": -3.3}, "In 5p": {"electrons_per_atom": 1.5, "centre_eV": null, "lower_mark_eV": null, "upper_mark_eV": -1.3}, "Se 4p": {"electrons_per_atom": 4.5, "centre_eV": -1.26, "lower_mark_eV": -3.8, "upper_mark_eV": -0.1}, "S 3p": {"electrons_per_atom": 4.6, "centre_eV": -2.17, "lower_mark_eV": -4.9, "upper_mark_eV": -0.7}}, "shares_within_0.3_eV_of_the_valence_band_top_percent": {"Se 4p": 73, "S 3p": 22, "In 5p": 2, "the rest": 2}, "shares_within_0.3_eV_of_the_conduction_band_bottom_percent": {"In 5s": 44, "S 3p": 20, "Se 4p": 19, "In 5p": 3, "the rest": 15}, "shares_of_the_highest_filled_state_percent": {"S 3p": 51, "Se 4p": 46, "In 5p": 1, "the rest": 2}, "shares_of_the_lowest_empty_state_percent": {"In 5s": 47, "Se 4p": 19, "S 3p": 18, "the rest": 15}}, "ground_state": {"method": "r²SCAN+rVV10", "program": "our DFT code", "energy_above_hull_meV_per_atom": 70, "magnetic_order": "none"}, "notes_on_the_results": {"notes": ["Part of In 5p lies far down, among the s bands, which pull its lower mark down to −12.3 eV, and can pull its centre too, which comes out at −5.09 eV, so neither is given as a value."]}, "run_times": {"this_property": ["Our DFT code, r²SCAN+rVV10 single point with density of states (10 atoms, 5×5×5 k-mesh, 10×10×10 k-mesh for the density of states): 39 s on 16 vCPUs (Intel Xeon)."]}}